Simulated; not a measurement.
{"formula": "K3OsN3", "space_group": "Cmcm", "property": "refractive index and optical absorption", "method": {"name": "r²SCAN by independent particles, moved to HSE06's gap, without excitons, local fields, phonons or spin–orbit coupling", "program": "dft", "known_error": "In our tests on 54 crystals with direct gaps over 1.2 eV, it missed the refractive index measured below the gap by 3% on average, while Abbe numbers were about a quarter too high, and absorption near the edge was often only half the measured."}, "notes": ["If p, d or f levels of Os form a band edge, spin–orbit coupling mixes them, which can brighten a weak or forbidden transition, though not one that parity forbids, and can shrink the spread between polarisations.", "If this gap lies between the filled and the empty d levels of Os, excitations within that shell can absorb light far below it.", "The onsets share the error of HSE06's gap. In our tests on 13 compounds of Ru, Rh or Os without moments, to which it gave under 2.3 eV, HSE06's gap was always wider than the measured one, by 0.35 eV on average.", "Coordinates of k are in the reciprocal axes of the conventional cell.", "The remaining notes are on the crystal's structure and ground state.", "The gap in r²SCAN is typically 20 to 30% too narrow, by our tests."], "values": {"refractive_index_at_long_wavelengths": 1.91, "electronic_permittivity": 3.65, "refractive_index_at_589_nm": 1.97, "refractive_index_at_589_nm_by_polarisation": {"along a": 2.08, "along b": 2.05, "along c": 1.77}, "birefringence_at_long_wavelengths": 0.285, "birefringence_at_589_nm": 0.313, "abbe_number": 21, "onset_of_direct_absorption_at_1_per_μm_eV": 3.97, "onset_above_band_gap_eV": 0.46, "onset_of_direct_absorption_at_10_per_μm_eV": 4.64, "direct_absorption_at_589_nm_per_μm": 0, "efficiency_of_an_ideal_solar_cell_0.5_μm_thick_by_direct_absorption_percent": 0.3}, "structure": {"cell": {"a": 9.229, "b": 11.442, "c": 5.748}, "sites": [["K", "4c", 0, 0.1068, 0.25], ["K", "8g", 0.1983, 0.3864, 0.25], ["Os", "4c", 0, 0.7071, 0.25], ["N", "4c", 0, 0.8611, 0.25], ["N", "8g", 0.1669, 0.6333, 0.25]], "relaxed_in": "r²SCAN", "starting_structure": "a guess, made by putting other elements into another crystal's structure, and relaxing or resizing it with learned potentials"}, "ground_state": {"method": "r²SCAN", "program": "dft", "energy_above_hull_meV_per_atom": 0, "magnetic_order": "none"}, "notes_on_the_results": {"notes": ["Every transition is moved up by 1.02 eV, which makes the least direct gap 3.61 eV, as in HSE06. The band gap in HSE06 is 3.51 eV, and without phonons nothing is absorbed between the two.", "The transition across r²SCAN's least direct gap, at a point near k = (0, 1, 0.27), is weak: its Kane energy 2|p|²/m is 0.02 eV, as a mean over polarisations (0.05 along a, 0.00 along b and 0.00 along c). The first transition at that point whose mean Kane energy is 1 eV or more lies 2.76 eV higher.", "Direct absorption that is under 1 per μm, but can still matter in a thick piece, begins at the least direct gap of 3.61 eV.", "Some polarisation reaches 1 per μm at 3.72 eV, and at 4.00 eV all of them do, a spread of 0.28 eV. By axis, it is first reached at 4.00 eV along a, 3.97 eV along b and 3.72 eV along c. In between, the strongest absorption falls back to 0.31 per μm, at 3.90 eV.", "Up to 11 eV, the mean ε₂, smoothed by 0.1 eV, has peaks of 5.7 at 5.3 eV, 5.4 at 6.2 eV, 8.0 at 7.1 eV and 2.8 at 9.6 eV."]}, "run_times": {"this_property": ["HSE06 single point with band energies (14 atoms, 36 k-points, bands at 6 k-points): 16 s on 16 vCPUs (Intel Xeon).", "r²SCAN single point with independent-particle optics (14 atoms, 54 k-points, 126 bands, k·p interpolation between the k-points): 63 s on 4 vCPUs (Intel Xeon).", "r²SCAN single point with independent-particle optics (14 atoms, 54 k-points, 1 k-point for the optics, 37 empty bands): 26 s on 4 vCPUs (Intel Xeon).", "Together these used 10 vCPU-minutes."]}}